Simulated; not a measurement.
{"formula": "K3SnTe3", "space_group": "P2_1/c", "property": "orbital make-up of the electronic states", "method": {"name": "r²SCAN+rVV10, with Löwdin's projections of the states", "program": "our DFT code", "known_error": "In our tests on 61 crystals, our DFT code and VASP agreed within 0.05 eV on a centre and 1 point on a share nine times in ten, but another choice of orbitals often changes a share by 10 to 60% of itself, and typically moves a centre by 0.1 eV, or by 0.3 for an early metal's d and 0.7 for a metal's p."}, "notes": ["Our DFT code projects the states on free atoms' orbitals, made orthogonal by Löwdin's method, and our own script averages over energy, so counts and shares are approximate.", "A shell's centre is the mean energy of the middle 80% of its filled states, over all its element's atoms, and its marks are the means around their 10% and 90% points. Its count includes its share of the bonds, so a formally empty shell has one too.", "Energies are from the valence-band top, and states are counted down to −17 eV. A shell may have gaps between its marks, so its centre is a mean and needn't be a level. Weight in a distant band can pull a mark far out, and the centre too.", "The shares of the highest filled and the lowest empty state are means over any states that are degenerate with them. Those within 0.3 eV can differ, since a flatter band nearby can outweigh that state.", "The rest of the states lies in shells that aren't named, such as most elements' outer s, or in no orbital, as between the atoms. Most metals' empty p shells aren't projected on, so their neighbours' counts and shares take in part of that weight.", "These states are calculated without spin–orbit coupling, which would split Sn 5p and Te 5p.", "The remaining notes are on the crystal's structure and ground state.", "The gap in r²SCAN+rVV10 is typically 20 to 30% too narrow, by our tests."], "values": {"filled_shells": {"K 3p": {"electrons_per_atom": 6.0, "centre_eV": -13.79, "lower_mark_eV": -13.9, "upper_mark_eV": -13.7}, "Sn 5s": {"electrons_per_atom": 1.4, "centre_eV": -7.46, "lower_mark_eV": -10.9, "upper_mark_eV": -4.7}, "Sn 5p": {"electrons_per_atom": 2.4, "centre_eV": null, "lower_mark_eV": null, "upper_mark_eV": -1.4}, "Te 5s": {"electrons_per_atom": 1.8, "centre_eV": -9.98, "lower_mark_eV": -10.8, "upper_mark_eV": -7.4}, "Te 5p": {"electrons_per_atom": 4.9, "centre_eV": -1.21, "lower_mark_eV": -3.1, "upper_mark_eV": -0.4}}, "shares_within_0.3_eV_of_the_valence_band_top_percent": {"Te 5p": 85, "Sn 5p": 8, "Sn 5s": 2, "the rest": 4}, "shares_within_0.3_eV_of_the_conduction_band_bottom_percent": {"Te 5p": 54, "Sn 5s": 31, "Te 5s": 3, "Sn 5p": 1, "the rest": 10}, "shares_of_the_highest_filled_state_percent": {"Te 5p": 81, "Sn 5p": 11, "Sn 5s": 3, "Te 5s": 1, "the rest": 4}, "shares_of_the_lowest_empty_state_percent": {"Te 5p": 53, "Sn 5s": 34, "Te 5s": 3, "Sn 5p": 1, "the rest": 9}}, "structure": {"cell": {"a": 9.536, "b": 13.579, "c": 9.538, "beta": 116.34}, "sites": [["K", "4e", 0.003, 0.1553, 0.4883], ["K", "4e", 0.2254, 0.0658, 0.2032], ["K", "4e", 0.4407, 0.7179, 0.7979], ["Sn", "4e", 0.3464, 0.0083, 0.876], ["Te", "4e", 0.1685, 0.6341, 0.4262], ["Te", "4e", 0.2415, 0.1957, 0.8798], ["Te", "4e", 0.3553, 0.5266, 0.0964]], "relaxed_in": "r²SCAN+rVV10", "starting_structure": "a measured one from the Crystallography Open Database"}, "ground_state": {"method": "r²SCAN+rVV10", "program": "our DFT code", "energy_above_hull_meV_per_atom": 0, "magnetic_order": "none"}, "notes_on_the_results": {"notes": ["Part of Sn 5p lies far down, among the s bands, which pull its lower mark down to −10.0 eV, and can pull its centre too, which comes out at −3.64 eV, so neither is given as a value.", "The highest energy at which K 3p holds most of the states is −13.72 eV, and the next band begins 2.70 eV above that."]}, "run_times": {"this_property": ["Our DFT code, r²SCAN+rVV10 single point with density of states (28 atoms, 3×3×3 k-mesh, 196-point k-mesh for the density of states): 4.1 min on 16 vCPUs (AMD EPYC)."]}}